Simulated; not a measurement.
{"formula": "CsTl(SeO4)2", "space_group": "R-3", "property": "Bader charges", "method": {"name": "r²SCAN, with Bader's analysis of the density", "program": "our DFT code", "known_error": "In our tests on over 100 crystals, our DFT code's and VASP's mean charges of an element differed by 0.01 e in the median, and by about 0.3 e at most, in perchlorates, where our DFT code's match a calculation with all the electrons."}, "notes": ["A Bader charge is not an oxidation state: in a salt it's usually smaller, and in an alloy it also counts how the atoms share the space.", "Our own script averages the atoms' charges, and gives any maximum of the density on a bond between two like atoms of a non-metal or metalloid to those atoms.", "The values leave out spin–orbit coupling.", "The remaining notes are on the crystal's structure and ground state.", "The gap in r²SCAN is typically 20 to 30% too narrow, by our tests."], "values": {"mean_charges_e": {"Cs": 0.92, "Tl": 1.83, "Se": 2.96, "O": -1.08}, "mean_basin_volumes_Å3": {"Cs": 37.2, "Tl": 15.3, "Se": 8.6, "O": 16.9}}, "structure": {"cell": {"a": 5.179, "c": 27.374}, "sites": [["Cs", "3a", 0, 0, 0], ["Tl", "3b", 0, 0, 0.5], ["Se", "6c", 0, 0, 0.2357], ["O", "6c", 0, 0, 0.2949], ["O", "18f", 0.0016, 0.3037, 0.2157]], "relaxed_in": "r²SCAN", "starting_structure": "a calculated one from the Alexandria database"}, "ground_state": {"method": "r²SCAN", "program": "our DFT code", "energy_above_hull_meV_per_atom": 0, "magnetic_order": "none"}, "notes_on_the_results": {"notes": ["The basins leave out 3% of the cell, where the density is under 0.001 electrons per bohr³."]}, "run_times": {"this_property": ["Our DFT code, r²SCAN single point with Bader charges (12 atoms, 196 k-points): 18 s on 4 vCPUs (Intel Xeon)."]}}